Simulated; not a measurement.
{"formula": "Ca0.625La0.375VO3", "space_group": "Pnma", "property": "random alloy", "of": {"alloy": "Ca1-xLaxVO3", "x": 0.375}, "method": {"name": "r²SCAN+U (U = 1 eV on V) on a special quasirandom cell of 80 atoms, at 0 K and without the entropy of mixing; the gap is HSE06's without spin–orbit coupling, from that cell's highest filled level to its lowest empty one", "program": "The DFT code, and icet 4.0 for the arrangement", "known_error": "In our tests on seven magnetic oxides of Ti or V, HSE06's gap was 0.9 to 2.2 eV wider than the measured one."}, "notes": ["The gap is that of one small arrangement, whose outermost levels may lie on a few atoms, so it can differ in a larger cell.", "HSE06 can hold up the moments of an open d shell, and open a false gap in a compound that is really a metal, or make a real gap far too wide.", "r²SCAN+U can choose the wrong magnetic order for an end member, or give one to a crystal that really has none.", "The formation energy is relative to fcc Ca, double hcp La, V's fitted energy and O₂'s fitted energy."], "caution": "Some of these results are doubtful; see the notes after them.", "structure": {"cell": {"a": 5.411, "b": 7.733, "c": 5.399}, "sites": [[{"Ca": 0.625, "La": 0.375}, "4c", 0.0308, 0.25, 0.4955], ["V", "4a", 0, 0, 0], ["O", "4c", 0.4852, 0.25, 0.5668], ["O", "8d", 0.2218, 0.5337, 0.7086]], "relaxed_in": "r²SCAN+U", "starting_structure": "one between the relaxed CaVO3 and LaVO3, both begun in the structure of CaVO3, which is a calculated one from the Materials Project"}, "values": {"band_gap_eV": 1.25, "mixing_energy_meV_per_atom": -8.8, "interaction_parameter_eV_per_shared_site": -0.188, "formation_energy_eV_per_atom": -3.073, "net_spin_moment_μB_per_atom": 0.0, "mean_sizes_of_spin_moments_in_atomic_spheres_μB": {"V": 1.03}, "density_g_per_cm3": 5.18, "volume_Å3_per_atom": 11.29, "volume_above_vegards_law_percent": 0.2}, "ground_state": {"method": "r²SCAN+U", "program": "dft", "energy_above_hull_meV_per_atom": 2}, "notes_on_the_results": {"notes": ["Among measured and predicted phases the hull is of Ca3LaV4O12 (P1) and CaLaV2O6 (Pmn2_1), and lies 11 meV per atom below the end members in this structure, from which the mixing energy is taken.", "The cell's spins were started in the antiferromagnetic order that was found for LaVO3, with its ions' orbitals filled as in the end members. No other start was tried, so a lower state may exist, and a real alloy's spins may be disordered. The mixing energy is taken from each end member's own lowest state, which for CaVO3 is antiferromagnetic.", "A U can give moments to a compound with one d electron that really has none, as it does the metal SrVO₃, and VO₂, whose ions really pair. An end member here has similarly small moments, so the alloy's values may share that doubt.", "The structure is the supercell's average, in CaVO3's symmetry, and the atoms lie up to 0.11 Å from its sites. A learned potential took the relaxation's first steps, and DFT finished it."]}, "run_times": {"this_property": ["r²SCAN+U single point, 15 runs (20 atoms): from 11 s (36 k-points, light settings) to 48 s (24 k-points, spin-polarised, light settings) on 4 vCPUs (AMD EPYC), summing to 6.3 min.", "r²SCAN+U single point, 40 runs (spin-polarised): from 10 s (20 atoms, 192 k-points, light settings) to 9.8 min (80 atoms, 48 k-points) on 16 vCPUs, summing to 25 min.", "r²SCAN+U search for the lowest filling of the orbitals, 5 runs (20 atoms, spin-polarised, light settings): from 15 s to 8.1 min (both of those: 18 k-points) on 4 vCPUs (AMD EPYC), summing to 20 min.", "r²SCAN+U relaxation, 9 runs (spin-polarised): from 18 s (20 atoms, 96 k-points, 10 steps) to 8.6 min (80 atoms, 3×3×3 k-mesh, 5 steps) on 16 vCPUs, summing to 15 min.", "r²SCAN+U single point with band energies, 9 runs (spin-polarised): from 16 s (20 atoms, 200 k-points, bands at 10 k-points) to 16 min (80 atoms, 48 k-points, bands at 121 k-points) on 16 vCPUs (AMD EPYC), summing to 42 min.", "The learned potential PET-OMat, first guess at the structure, which DFT may not use (20 atoms): 9 s on 4 vCPUs (AMD EPYC).", "The learned potential PET-OMat, relaxations of the shaken end members, with the choice of their supercell (80 atoms): 37 s on 4 vCPUs (AMD EPYC).", "icet and the learned potential PET-OMat, search for a special quasirandom structure, and its relaxation to start DFT from (80 atoms): 45 s on 4 vCPUs (AMD EPYC).", "r²SCAN+U relaxation, unconverged (80 atoms, 3×3×3 k-mesh, spin-polarised, 6 steps): 18 min on 16 vCPUs (AMD EPYC).", "HSE06 single point with band energies (80 atoms, 8 k-points, bands at 3 k-points, spin-polarised): 14 min on 32 vCPUs (Intel Xeon).", "Together these used 36 vCPU-hours.", "Its runs, timed or not, include those on its pure end members."]}}